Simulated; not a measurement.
{"reaction": "TaBr2 → TaBr + Br", "what": "Loss of Br from tantalum dibromide as a radical, in the gas", "about": "Each species is calculated as one uncharged molecule in vacuum, in its lowest form found, whatever its form in a real solid, liquid or vapour. Molecules are chosen to fill series, and some have never been made.", "series": ["Loss of Br from MBr2 as a radical, in the gas", "Loss of X from TaX2 as a radical, in the gas", "Loss of Br from TaBrₙ as a radical, in the gas"], "method": {"program": "The DFT code, in Gaussian basis sets, with all electrons and scalar relativity (X2C).", "structures": "Shapes, conformers and spins were searched with the learned potential OrbMol-v2. The lowest few of each spin were then relaxed in PBE0-D3(BJ), which also gave the harmonic vibrations. That used x2c-TZVPPall on C and H, and the energies' basis on other atoms.", "energies": "Single points on those structures, each with a search for lower electronic states, in x2c-TZVPPall (quadruple zeta from K on) with added diffuse functions, and with no counterpoise correction. Open shells are unrestricted, and so is a singlet where that lowers it. Each species has the spin that is lowest in ωB97M-V, which is the main method. ωB97M(2) is a double hybrid. Its second-order term can fail badly for a partly filled d shell, above all in the first row.", "CCSD(T)": "On restricted Hartree–Fock orbitals, in x2c-TZVPPall, plus MP2's change on going to x2c-QZVPPall with added diffuse functions. Hf to Hg instead have cc-pwCVTZ-PP and cc-pwCVQZ-PP, with core potentials. The valence is correlated, with any shells just under it, and the rest is frozen. It isn't extrapolated to a complete basis.", "thermal_terms": "An ideal gas at 1 bar, of rigid rotors with PBE0-D3(BJ)'s unscaled harmonic vibrations. The entropy of modes under about 100 cm⁻¹ is damped by Grimme's formula. Only one conformer counts, so entropies and free energies of floppy molecules are rough. All the methods share these terms, and the spin–orbit shift.", "charges_and_bond_orders": "Intrinsic charges and spin populations come from the DFT code's own form of intrinsic atomic orbitals, and bond orders are Wiberg–Mayer indices in similar orbitals.", "spin_orbit_coupling": "Its shift is that of self-consistent two-component PBE0, in a triple-zeta basis with spin–orbit core potentials on heavy atoms. A light degenerate radical has its first-order lowering instead, and a free F, Cl or Br atom has its hydride's shift plus that lowering (an atom's from the DFT code's built-in PBE atom)."}, "check_against_measurements": "On 30 measured transition metals' bond enthalpies (nearly all to F, Cl or methyl, and none of them to Zr or Hf), ωB97M-V is off by a mean of 18 kJ/mol (4.8%), and passes the marks that were set beforehand. Its changes between like molecules are 23% off, and 47 of the 49 clear ones have the right sign. The other methods' mean errors are PBE0-D3(BJ) 3.7%, r²SCAN-D4 6.2%, ωB97M(2) 5.3%, CCSD(T) 3.8% on 25. CCSD(T)'s leaves out 1 case with a free Cu atom or opposed spins, withheld by a rule made after this check showed that such values can be far off.", "check_of_the_search": "Of 139 random reactions that were searched again, with 2.5 times the effort and other random starts, 0 of 263 species and 2 of 32 saddles came out over 4 kJ/mol lower. The largest fall in a barrier was 41 kJ/mol (13%). The reaction enthalpies moved by a mean of 0.1 kJ/mol (0.04%). That leaves out 1 whose repeat hadn't ended.", "doubts": ["TaBr has a degenerate ground state, whose spin–orbit lowering (about 33 kJ/mol to first order) is treated only roughly, and may be missed in part or wholly. Every method shares that error.", "Some of these results are doubtful; see the notes after them."], "products_less_reactants": {"enthalpy_at_298_K_kJ_per_mol": {"ωB97M-V": 432.5, "PBE0-D3(BJ)": 468.5, "r²SCAN-D4": 467.0, "ωB97M(2)": 468.6, "CCSD(T)": 453.3}, "agreement": "The 5 values agree on its sign. They span 36 kJ/mol, or 8% of ωB97M-V's.", "its_parts_kJ_per_mol": {"ωB97M-V electronic energy": 461.9, "spin–orbit shift": -27.8, "PBE0-D3(BJ) zero-point energy": -1.8, "heating to 298 K": 0.2}, "PBE0-D3(BJ)_entropy_at_298_K_J_per_mol_K": 119, "ωB97M-V_Gibbs_energy_at_1_bar_kJ_per_mol": {"298 K": 397, "500 K": 371, "700 K": 345}, "D3(BJ)_dispersion's_part_of_PBE0's_value_kJ_per_mol": 4.2}, "the_broken_bond_in_PBE0-D3(BJ)": {"ligand": "Br", "distances_Å": {"Ta–Br": 2.422}, "bond_order": 1.03, "relaxed_force_constant_N_per_m": 222, "ligand's_intrinsic_charge_e": -0.32, "ligand's_Bader_charge_e": -0.59, "electronic_energy_to_part_the_unrelaxed_fragments_kJ_per_mol": 496, "their_relaxation_afterwards_kJ_per_mol": {"the rest": 0, "the ligand": 0}}, "ceilings_on_the_rate": {"method": "A rough ceiling, as no path was searched: the equilibrium constant, times the rate at which the two products would rejoin if every collision of hard spheres 5 Å across did so, and at most kT/h. A barrier to rejoining, a change of spin or the need to line up makes the real rate lower, perhaps by powers of ten. It's the forward rate alone, in the high-pressure limit, so a small molecule at a reactor's pressure can be far slower, and a surface far faster. The rates aren't checked against measurements, and an error of 10 kJ/mol changes one 8-fold at 300 °C. The methods share their entropies, whose error can be tenfold too, and isn't in the spread.", "200 °C": {"log10_of_the_rate_per_s": {"ωB97M-V": -31.7, "PBE0-D3(BJ)": -35.6, "r²SCAN-D4": -35.5, "ωB97M(2)": -35.6, "CCSD(T)": -34.0}, "spread_across_methods_in_powers_of_ten": 4.0, "in_ωB97M-V": {"set_by": "the products' parting", "ΔH_kJ_per_mol": 432, "log10_of_the_prefactor_of_exp(−ΔH/RT)_per_s": 16.0}}, "300 °C": {"log10_of_the_rate_per_s": {"ωB97M-V": -23.3, "PBE0-D3(BJ)": -26.6, "r²SCAN-D4": -26.4, "ωB97M(2)": -26.6, "CCSD(T)": -25.2}, "spread_across_methods_in_powers_of_ten": 3.3, "in_ωB97M-V": {"set_by": "the products' parting", "ΔH_kJ_per_mol": 432, "log10_of_the_prefactor_of_exp(−ΔH/RT)_per_s": 16.0}}, "400 °C": {"log10_of_the_rate_per_s": {"ωB97M-V": -17.4, "PBE0-D3(BJ)": -20.2, "r²SCAN-D4": -20.1, "ωB97M(2)": -20.2, "CCSD(T)": -19.0}, "spread_across_methods_in_powers_of_ten": 2.8, "in_ωB97M-V": {"set_by": "the products' parting", "ΔH_kJ_per_mol": 431, "log10_of_the_prefactor_of_exp(−ΔH/RT)_per_s": 16.0}}}, "species": [{"species": "TaBr2", "name": "tantalum dibromide", "formula": "Br2Ta", "spin": "quartet", "⟨S²⟩_in_ωB97M-V": 3.759, "spins_tried": ["doublet", "quartet"], "electronic_energies_of_other_low_spins_over_this_one_kJ_per_mol": {"broken-symmetry doublet (a mixture of spins, with ⟨S²⟩ = 1.15 in ωB97M-V)": {"ωB97M-V": 3.4, "PBE0-D3(BJ)": 27.1, "r²SCAN-D4": 17.9, "ωB97M(2)": 20.8}}, "starts_relaxed": {"by the learned potential": 18, "by DFT, until clearly higher": 6}, "in_PBE0-D3(BJ)": {"bonds_to_the_centre": [{"ligand": "Br", "count": 2, "distances_Å": {"Ta–Br": 2.422}, "bond_order": 1.03, "relaxed_force_constant_N_per_m": 222, "ligand's_intrinsic_charge_e": -0.32}], "angles_degrees": {"Br–Ta–Br": [180]}, "centre's_charge_e": {"intrinsic": 0.65, "Bader": 1.19}, "centre's_intrinsic_spin_population": 3.13, "dipole_moment_D": 0.0, "highest_filled_level_eV": -6.04, "orbital_gap_eV": 3.37, "zero_point_energy_kJ_per_mol": 3.3, "entropy_at_298_K_J_per_mol_K": 324, "strongest_harmonic_infrared_bands_[cm⁻¹,km/mol]": [[282, 81]], "atoms_Å": "Ta 0.000 0.000 0.000; Br 2.282 -0.154 0.796; Br -2.282 0.154 -0.796"}}, {"species": "TaBr", "name": "tantalum monobromide", "formula": "BrTa", "spin": "triplet", "⟨S²⟩_in_ωB97M-V": 2.068, "spins_tried": ["singlet", "triplet", "quintet"], "electronic_energies_of_other_low_spins_over_this_one_kJ_per_mol": {"quintet": {"ωB97M-V": 17.0, "PBE0-D3(BJ)": -14.5, "r²SCAN-D4": -6.6, "ωB97M(2)": 3.9}, "broken-symmetry singlet (a mixture of spins, with ⟨S²⟩ = 1.16 in ωB97M-V)": {"ωB97M-V": 31.6, "PBE0-D3(BJ)": 26.0, "r²SCAN-D4": 20.6, "ωB97M(2)": 30.8}}, "starts_relaxed": {"by the learned potential": 30, "by DFT, until clearly higher": 3}, "in_PBE0-D3(BJ)": {"bonds_to_the_centre": [{"ligand": "Br", "count": 1, "distances_Å": {"Ta–Br": 2.397}, "bond_order": 1.21, "relaxed_force_constant_N_per_m": 227, "ligand's_intrinsic_charge_e": -0.29}], "centre's_charge_e": {"intrinsic": 0.29, "Bader": 0.55}, "centre's_intrinsic_spin_population": 1.96, "dipole_moment_D": 2.13, "highest_filled_level_eV": -5.53, "orbital_gap_eV": 2.9, "zero_point_energy_kJ_per_mol": 1.6, "entropy_at_298_K_J_per_mol_K": 268, "strongest_harmonic_infrared_bands_[cm⁻¹,km/mol]": [[264, 16]], "atoms_Å": "Ta 0.000 0.000 0.000; Br -2.115 0.360 1.068"}}, {"species": "Br", "name": "bromine atom", "formula": "Br", "smiles": "[Br]", "spin": "doublet", "⟨S²⟩_in_ωB97M-V": 0.752}], "notes_on_the_results": {"doubts": ["In ωB97M-V the broken-symmetry doublet (a mixture of spins, with ⟨S²⟩ = 1.15 in ωB97M-V) of TaBr2 is only 3 kJ/mol higher, which is too little to be sure of its spin.", "The methods disagree on the spin of TaBr: the quintet is lower in PBE0-D3(BJ) and r²SCAN-D4. Every value is for the triplet."]}, "run_times": ["search over shapes, conformers and spins, with the learned potential OrbMol-v2, 2 runs (2 to 3 atoms): 10 to 11 s each on 4 vCPUs (Intel Xeon).", "PBE0-D3(BJ) relaxations and vibrations, in the DFT code, 3 runs (1 to 3 atoms): 7 to 2,632 s each on 4 vCPUs (AMD EPYC, Intel Xeon).", "single points in four functionals, with PBE0's charges and bond orders, in the DFT code, 6 runs (1 to 3 atoms): 12 to 747 s each on 4 vCPUs (AMD EPYC, Intel Xeon).", "PBE0 single points without and with spin–orbit coupling, in the DFT code, 3 runs (2 to 3 atoms): 3 to 317 s each on 4 vCPUs (AMD EPYC).", "CCSD(T) in a triple-zeta basis, and MP2 in a quadruple-zeta one, in the DFT code, 2 runs (2 to 3 atoms): 132 to 159 s each on 8 vCPUs (AMD EPYC).", "CCSD(T) in a triple-zeta basis, and MP2 in a quadruple-zeta one, in the DFT code (1 atoms): 4 s on 4 vCPUs (AMD EPYC).", "PBE0-D3(BJ) single points of the two unrelaxed fragments, in the DFT code (2 atoms): 66 s on 4 vCPUs (AMD EPYC)."]}